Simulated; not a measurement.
{"formula": "PbVWO6", "space_group": "C2", "property": "effective masses", "method": {"name": "r²SCAN+U without spin–orbit coupling or phonons, as the bare bands' conductivity masses, averaged over each edge's carriers at 300 K", "program": "The DFT code and BoltzTraP2 26.3.1"}, "notes": ["A carrier's mass is the harmonic mean over directions.", "The distance to the next band is the least at one k-point, among the states within 0.1 eV of the edge.", "A density-of-states mass is that of one band with both spins which would hold as many carriers.", "Spin–orbit coupling on its heavy atoms can change the masses markedly.", "The moments are held in their order, which a real crystal may have lost at 300 K. Another order, even of nearly the same energy, can halve or double a heavy mass.", "These masses can depend strongly on the U, and with the same U two codes differed by a quarter in one of our tests. Real carriers in such a crystal may hop as small polarons, which are left out.", "Coordinates of k are in the reciprocal axes of the conventional cell.", "The remaining notes are on the crystal's structure and ground state.", "r²SCAN+U can choose the wrong magnetic order, or give one to a crystal that really has none.", "A U can give moments to a compound with one d electron that really has none, as it does the metal SrVO₃, and VO₂, whose ions really pair."], "caution": "Some of these results are doubtful; see the notes after them.", "values": {"electron_mass_mₑ": 5.0, "electron_masses_by_direction_mₑ": {"at 20° from the normal to the bc plane": 4.2, "along b": 4.5, "at 20° from c": 7.0}, "electron_density_of_states_mass_mₑ": 4.1, "effective_density_of_conduction_states_at_300_K_per_cm3": 2.1e+20, "conduction_bottom_at": "near k = (0.27, 1, −0.08)", "distance_to_the_next_conduction_band_of_its_spin_eV": 0.17, "distance_to_the_conduction_bottom_of_the_other_spin_eV": 0.63, "hole_mass_mₑ": 3.5, "hole_masses_by_direction_mₑ": {"at 10° from [10−1]": 2.3, "at 7° from [101]": 3.4, "along b": 8.6}, "hole_density_of_states_mass_mₑ": 2.9, "effective_density_of_valence_states_at_300_K_per_cm3": 1.2e+20, "valence_top_at": "zone-boundary point k = (0, 1, 0)", "distance_to_the_next_valence_band_of_its_spin_eV": 1.09, "distance_to_the_valence_top_of_the_other_spin_eV": 0.28}, "structure": {"cell": {"a": 5.078, "b": 9.065, "c": 5.338, "beta": 91.36}, "sites": [["Pb", "2a", 0, 0, 0], ["V", "2b", 0, 0.3328, 0.5], ["W", "2b", 0, 0.658, 0.5], ["O", "4c", 0.1162, 0.4967, 0.2999], ["O", "4c", 0.1955, 0.1852, 0.2929], ["O", "4c", 0.1981, 0.7996, 0.3031]], "relaxed_in": "r²SCAN+U (U = 1 eV on V and 3 eV on W)", "starting_structure": "a calculated one from the Alexandria database"}, "ground_state": {"method": "r²SCAN+U", "program": "dft", "energy_above_hull_meV_per_atom": 43, "magnetic_order": "ferromagnetic", "kind_of_order_is_decided_in_this_method": false}, "notes_on_the_results": {"notes": ["HSE06 puts the valence top at zone-boundary point k = (0, 0, 0.5), so the holes' masses may differ from these.", "The gap of these bands, 1.17 eV, is well under HSE06's, 2.34, but HSE06 can overstate the gaps of such compounds, so either may be the nearer.", "The remaining notes are on the crystal's structure and ground state.", "The magnetic order is undecided, since the lowest states are too close to rank with confidence.", "The gap depends on the order: in r²SCAN+U and on the same k-points, another state, with opposed spins and no net moment, has a gap that is 0.18 eV wider."], "on_the_method": {"known_error": "We have no test on magnets or on bands as narrow as its electrons' and holes', whose masses depend strongly on the functional and the U, and whose real carriers often hop as small polarons."}}, "run_times": {"this_property": ["r²SCAN+U single point with band energies, 5 runs (9 atoms, 384 k-points, spin-polarised): from 19 s (bands at 2 k-points) to 57 s (bands at 320 k-points) on 16 vCPUs (Intel Xeon), summing to 3.2 min.", "BoltzTraP2, band interpolation and Boltzmann transport (9 atoms, 5 bands, 378 irreducible k-points): 5 s on 4 vCPUs (AMD EPYC).", "Together these used 52 vCPU-minutes."]}}